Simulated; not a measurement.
{"material": "monolayer MoTe₂ on NiSi₂(111)", "family": "contacts to monolayer semiconductors", "design": {"channel": "MoTe2", "contact": "NiSi2", "face": null}, "system": "monolayer MoTe₂ on NiSi₂(111)", "channel": "MoTe₂", "contact": "NiSi₂", "contact_structure": "fluorite", "contact_face": "(111)", "method": "One unstrained sheet on a slab of the contact, relaxed in r²SCAN+rVV10 by our DFT code, with 0.1 eV of Gaussian smearing, from a structure that the learned potential PET-MAD had chosen and relaxed. The free sheet's HSE06 band edges, with spin–orbit shifts from r²SCAN in VASP, are placed by the electrostatic potential at the sheet's innermost atoms. The values are the cells' weighted mean.", "check_against_measurements": {"summary": "Against published spectra of 18 monolayers on clean conductors (such as those of Bruix et al.), hole barriers were 0.20 eV off (root mean square, and 0.64 at worst), and the change from one channel to another 0.13 eV off, while three monolayer transistors' electron barriers (Xing et al. and Liu et al.) were 0.16 to 0.63 eV under the calculated ones. The change from one contact to another is much less sure: in those spectra it was 0.23 eV off, no better than predicting no change (0.20), and in devices, mostly of thicker flakes that were calculated as one sheet, it was 0.34 eV off against 0.42, a gain that rests on one laboratory's series, with only 5 of 14 large calculated changes measured at half their size or more. One more measured contact gave no result, as its relaxation didn't settle. A later comparison, with one spectrum each of MoSSe, WSSe, PtTe₂, phosphorene, arsenene and PbI₂ (such as that of Sakano et al.), was worse: their hole barriers were 0.38 eV off (0.73 for phosphorene), and a change of channel 0.41 eV, against 0.73 for predicting none. Beyond those, only the dichalcogenides of Mo and W, PtSe₂, InSe and GaSe were compared. The other properties, the metallic compounds and most of the other contacts weren't.", "properties": {"electron barrier": {"bar": "missed, with an error of 0.23 eV in a change of contact in spectra, against 0.20 for predicting no change, though it met the bar in devices and, over all the spectra, for a change of channel", "least_change_taken_as_resolved": "0.45 eV"}, "hole barrier": {"bar": "missed, with an error of 0.23 eV in a change of contact in spectra, against 0.20 for predicting no change, though it met the bar in devices and, over all the spectra, for a change of channel", "least_change_taken_as_resolved": "0.45 eV"}}, "failed": {"a barrier's change between two contacts, against spectra": "an error in a change of 0.23 eV, against a bar of 0.40 and 0.20 for predicting no change, though it beat that against devices"}}, "limits": "This is an ideal, clean and static contact to an undoped sheet, unlike a metal that is evaporated straight onto one. The free sheet's edges are moved rigidly, which leaves out the contact's screening of the gap and the mixing of their states. Barriers read from transistors can be far lower. Only pure Fe, Co and Ni have spin, and no charge density wave is looked for, though a contact's free top layer can relax into one. The sheet can shift one thin slab's work function by up to about 0.3 eV.", "definitions": "The electron barrier is the sheet's conduction edge less the Fermi level, and the hole barrier the Fermi level less its valence edge. The spacing is between the two facing planes of atoms. The work of separation parts the two without letting either relax.", "free_sheet": {"structure": "2H", "lattice_A": [3.539, 3.539], "ionisation_energy_eV": 5.079, "electron_affinity_eV": 3.703}, "values": {"electron_barrier_eV": 0.581, "hole_barrier_eV": 0.795, "work_function_of_slab_underside_eV": 4.491, "vacuum_level_change_on_adding_sheet_eV": -0.21, "rigid_work_of_separation_J_per_m2": 0.457, "spacing_between_outer_planes_A": 3.045}, "cells": [{"contact_thickness": "9 planes", "contact_strains": [-0.031, -0.031], "area_A2": 140.99, "weight": 0.5, "values": {"electron_barrier_eV": 0.572, "hole_barrier_eV": 0.804, "work_function_of_slab_underside_eV": 4.484, "vacuum_level_change_on_adding_sheet_eV": -0.213, "rigid_work_of_separation_J_per_m2": 0.449, "spacing_between_outer_planes_A": 3.056}, "largest_force_eV_per_A": 0.028, "structure_from_learned_potential": {"cell_A": [[-3.539, 12.259, 0.0], [-8.847, -9.194, 0.0], [0.0, 0.0, 28.564]], "symbols": ["Mo", "Te", "Te", "Mo", "Te", "Te", "Mo", "Te", "Te", "Mo", "Te", "Te", "Mo", "Te", "Te", "Mo", "Te", "Te", "Mo", "Te", "Te", "Mo", "Te", "Te", "Mo", "Te", "Te", "Mo", "Te", "Te", "Mo", "Te", "Te", "Mo", "Te", "Te", "Mo", "Te", "Te", "Si", "Si", "Si", "Si", "Si", "Si", "Si", "Si", "Si", "Si", "Si", "Si", "Ni", "Ni", "Ni", "Ni", "Ni", "Ni", "Ni", "Ni", "Ni", "Ni", "Ni", "Ni", "Si", "Si", "Si", "Si", "Si", "Si", "Si", "Si", "Si", "Si", "Si", "Si", "Si", "Si", "Si", "Si", "Si", "Si", "Si", "Si", "Si", "Si", "Si", "Si", "Ni", "Ni", "Ni", "Ni", "Ni", "Ni", "Ni", "Ni", "Ni", "Ni", "Ni", "Ni", "Si", "Si", "Si", "Si", "Si", "Si", "Si", "Si", "Si", "Si", "Si", "Si", "Si", "Si", "Si", "Si", "Si", "Si", "Si", "Si", "Si", "Si", "Si", "Si", "Ni", "Ni", "Ni", "Ni", "Ni", "Ni", "Ni", "Ni", "Ni", "Ni", "Ni", "Ni", "Si", "Si", "Si", "Si", "Si", "Si", "Si", "Si", "Si", "Si", "Si", "Si"], "positions_A": [[-14.928, -0.528, 19.719], [-14.939, 1.499, 21.538], [-14.943, 1.537, 17.95], [-16.709, 2.546, 19.759], [-16.714, 4.578, 21.564], [-16.693, 4.596, 17.972], [-18.474, 5.606, 19.753], [-18.479, 7.655, 21.53], [-18.451, 7.641, 17.943], [-13.168, 2.532, 19.76], [-13.154, 4.571, 21.564], [-13.18, 4.57, 17.973], [-14.932, 5.602, 19.791], [-14.93, 7.656, 21.558], [-14.917, 7.63, 17.964], [-16.694, 8.666, 19.746], [-16.704, 10.713, 21.524], [-16.684, 10.706, 17.921], [-11.399, 5.593, 19.753], [-11.382, 7.644, 21.534], [-11.404, 7.627, 17.946], [-13.159, 8.667, 19.75], [-13.161, 10.712, 21.53], [-13.155, 10.704, 17.923], [-14.929, 11.726, 19.728], [-14.927, 13.763, 21.532], [-14.946, 13.766, 17.928], [-7.861, 5.597, 19.715], [-7.855, 7.641, 21.511], [-7.856, 7.648, 17.935], [-9.628, 8.674, 19.72], [-9.634, 10.702, 21.53], [-9.632, 10.733, 17.93], [-11.397, 11.741, 19.731], [-11.401, 13.774, 21.531], [-11.392, 13.785, 17.927], [-13.172, 14.792, 19.73], [-13.154, 16.834, 21.526], [-13.181, 16.82, 17.926], [0.019, 0.003, 14.943], [-1.776, 6.137, 14.952], [-2.652, 2.554, 14.913], [-3.53, -1.031, 14.908], [-4.418, -4.599, 14.911], [-4.417, 8.687, 14.94], [-5.31, 5.108, 14.918], [-6.193, 1.52, 14.948], [-7.078, -2.049, 14.933], [-7.954, -5.614, 14.914], [-8.834, 4.084, 14.934], [-9.725, 0.51, 14.972], [-4.124, 1.005, 14.083], [-5.901, 7.149, 14.1], [-6.782, 3.562, 14.09], [-7.665, -0.016, 14.092], [-8.559, -3.57, 14.091], [-5.004, -2.569, 14.096], [-5.888, -6.124, 14.099], [-10.302, 2.557, 14.093], [-11.208, -1.016, 14.093], [-3.255, 4.6, 14.083], [-9.425, -7.144, 14.083], [-1.454, -1.534, 14.089], [-2.05, 0.512, 13.33], [-3.83, 6.646, 13.326], [-4.716, 3.05, 13.328], [-5.603, -0.52, 13.327], [-6.495, -4.084, 13.32], [-2.933, -3.062, 13.321], [-7.367, 5.607, 13.321], [-8.25, 2.026, 13.324], [-9.15, -1.529, 13.324], [-1.187, 4.092, 13.328], [-7.364, -7.665, 13.327], [-11.777, 1.027, 13.324], [-10.322, 2.554, 11.788], [-8.552, -3.576, 11.788], [-0.59, 2.043, 11.788], [-1.474, -1.532, 11.788], [-5.898, 7.151, 11.788], [-2.359, 8.172, 11.788], [-3.244, 4.597, 11.788], [-4.129, 1.022, 11.788], [-5.013, -2.554, 11.788], [-5.898, -6.129, 11.788], [-6.783, 3.576, 11.788], [-7.667, 0.0, 11.788], [-2.064, 0.511, 10.956], [-3.834, 6.64, 10.956], [-4.718, 3.065, 10.956], [-5.603, -0.511, 10.956], [-6.488, -4.086, 10.956], [-2.949, -3.065, 10.956], [-7.372, 5.619, 10.956], [-8.257, 2.043, 10.956], [-9.142, -1.532, 10.956], [-1.18, 4.086, 10.956], [-7.372, -7.662, 10.956], [-11.796, 1.022, 10.956], [0.0, 0.0, 10.124], [-1.769, 6.129, 10.124], [-2.654, 2.554, 10.124], [-3.539, -1.022, 10.124], [-4.424, -4.597, 10.124], [-4.424, 8.683, 10.124], [-5.308, 5.108, 10.124], [-6.193, 1.532, 10.124], [-7.078, -2.043, 10.124], [-7.962, -5.619, 10.124], [-8.847, 4.086, 10.124], [-9.732, 0.511, 10.124], [-8.257, 2.043, 8.589], [-6.488, -4.086, 8.589], [-10.911, 4.597, 8.589], [-2.949, 10.216, 8.589], [-3.834, 6.64, 8.589], [-9.142, -1.532, 8.589], [-1.18, 4.086, 8.589], [-2.064, 0.511, 8.589], [-2.949, -3.065, 8.589], [-7.372, 5.619, 8.589], [-4.718, 3.065, 8.589], [-5.603, -0.511, 8.589], [0.0, 0.0, 7.803], [-1.769, 6.129, 7.803], [-2.654, 2.554, 7.803], [-3.539, -1.022, 7.803], [-4.424, -4.597, 7.803], [-4.424, 8.683, 7.803], [-5.308, 5.108, 7.803], [-6.193, 1.532, 7.803], [-7.078, -2.043, 7.803], [-7.962, -5.619, 7.803], [-8.847, 4.086, 7.803], [-9.732, 0.511, 7.803], [-10.322, 2.554, 7.0], [-8.552, -3.576, 7.0], [-0.59, 2.043, 7.0], [-1.474, -1.532, 7.0], [-5.898, 7.151, 7.0], [-2.359, 8.172, 7.0], [-3.244, 4.597, 7.0], [-4.129, 1.022, 7.0], [-5.013, -2.554, 7.0], [-5.898, -6.129, 7.0], [-6.783, 3.576, 7.0], [-7.667, 0.0, 7.0]]}, "structure_after_dft": {"cell_A": [[-3.539, 12.259, 0.0], [-8.847, -9.194, 0.0], [0.0, 0.0, 28.564]], "symbols": ["Mo", "Te", "Te", "Mo", "Te", "Te", "Mo", "Te", "Te", "Mo", "Te", "Te", "Mo", "Te", "Te", "Mo", "Te", "Te", "Mo", "Te", "Te", "Mo", "Te", "Te", "Mo", "Te", "Te", "Mo", "Te", "Te", "Mo", "Te", "Te", "Mo", "Te", "Te", "Mo", "Te", "Te", "Si", "Si", "Si", "Si", "Si", "Si", "Si", "Si", "Si", "Si", "Si", "Si", "Ni", "Ni", "Ni", "Ni", "Ni", "Ni", "Ni", "Ni", "Ni", "Ni", "Ni", "Ni", "Si", "Si", "Si", "Si", "Si", "Si", "Si", "Si", "Si", "Si", "Si", "Si", "Si", "Si", "Si", "Si", "Si", "Si", "Si", "Si", "Si", "Si", "Si", "Si", "Ni", "Ni", "Ni", "Ni", "Ni", "Ni", "Ni", "Ni", "Ni", "Ni", "Ni", "Ni", "Si", "Si", "Si", "Si", "Si", "Si", "Si", "Si", "Si", "Si", "Si", "Si", "Si", "Si", "Si", "Si", "Si", "Si", "Si", "Si", "Si", "Si", "Si", "Si", "Ni", "Ni", "Ni", "Ni", "Ni", "Ni", "Ni", "Ni", "Ni", "Ni", "Ni", "Ni", "Si", "Si", "Si", "Si", "Si", "Si", "Si", "Si", "Si", "Si", "Si", "Si"], "positions_A": [[-14.918, -0.529, 19.676], [-14.937, 1.499, 21.498], [-14.944, 1.541, 17.914], [-16.706, 2.551, 19.721], [-16.718, 4.584, 21.53], [-16.69, 4.603, 17.936], [-18.473, 5.606, 19.713], [-18.479, 7.661, 21.484], [-18.441, 7.642, 17.905], [-13.165, 2.534, 19.719], [-13.151, 4.571, 21.527], [-13.192, 4.573, 17.934], [-14.932, 5.603, 19.758], [-14.921, 7.662, 21.523], [-14.908, 7.622, 17.925], [-16.682, 8.665, 19.706], [-16.696, 10.714, 21.482], [-16.672, 10.701, 17.882], [-11.401, 5.594, 19.707], [-11.375, 7.649, 21.487], [-11.402, 7.631, 17.902], [-13.155, 8.668, 19.708], [-13.154, 10.718, 21.489], [-13.149, 10.708, 17.884], [-14.923, 11.726, 19.685], [-14.929, 13.761, 21.494], [-14.95, 13.765, 17.886], [-7.862, 5.595, 19.667], [-7.854, 7.644, 21.455], [-7.855, 7.652, 17.889], [-9.625, 8.684, 19.675], [-9.634, 10.712, 21.49], [-9.628, 10.749, 17.891], [-11.394, 11.747, 19.688], [-11.406, 13.782, 21.492], [-11.397, 13.79, 17.885], [-13.176, 14.789, 19.686], [-13.158, 16.835, 21.479], [-13.186, 16.815, 17.884], [0.019, 0.006, 14.844], [-1.787, 6.141, 14.844], [-2.657, 2.555, 14.855], [-3.542, -1.037, 14.836], [-4.425, -4.6, 14.856], [-4.43, 8.688, 14.845], [-5.321, 5.115, 14.839], [-6.196, 1.513, 14.844], [-7.081, -2.058, 14.847], [-7.955, -5.615, 14.836], [-8.838, 4.089, 14.847], [-9.73, 0.51, 14.844], [-4.127, 1.001, 14.061], [-5.91, 7.155, 14.081], [-6.786, 3.566, 14.076], [-7.67, -0.019, 14.073], [-8.565, -3.572, 14.074], [-5.014, -2.572, 14.078], [-5.89, -6.124, 14.081], [-10.304, 2.559, 14.072], [-11.216, -1.012, 14.073], [-3.268, 4.605, 14.064], [-9.424, -7.138, 14.062], [-1.464, -1.531, 14.073], [-2.056, 0.518, 13.343], [-3.844, 6.649, 13.33], [-4.718, 3.05, 13.342], [-5.605, -0.525, 13.332], [-6.499, -4.089, 13.329], [-2.946, -3.06, 13.33], [-7.371, 5.613, 13.329], [-8.248, 2.03, 13.328], [-9.155, -1.536, 13.327], [-1.198, 4.088, 13.341], [-7.364, -7.659, 13.331], [-11.789, 1.034, 13.328], [-10.322, 2.554, 11.783], [-8.552, -3.576, 11.783], [-0.59, 2.043, 11.783], [-1.474, -1.532, 11.783], [-5.898, 7.151, 11.783], [-2.359, 8.172, 11.783], [-3.244, 4.597, 11.783], [-4.129, 1.022, 11.783], [-5.013, -2.554, 11.783], [-5.898, -6.129, 11.783], [-6.783, 3.576, 11.783], [-7.667, 0.0, 11.783], [-2.064, 0.511, 10.957], [-3.834, 6.64, 10.957], [-4.718, 3.065, 10.957], [-5.603, -0.511, 10.957], [-6.488, -4.086, 10.957], [-2.949, -3.065, 10.957], [-7.372, 5.619, 10.957], [-8.257, 2.043, 10.957], [-9.142, -1.532, 10.957], [-1.18, 4.086, 10.957], [-7.372, -7.662, 10.957], [-11.796, 1.022, 10.957], [0.0, 0.0, 10.156], [-1.769, 6.129, 10.156], [-2.654, 2.554, 10.156], [-3.539, -1.022, 10.156], [-4.424, -4.597, 10.156], [-4.424, 8.683, 10.156], [-5.308, 5.108, 10.156], [-6.193, 1.532, 10.156], [-7.078, -2.043, 10.156], [-7.962, -5.619, 10.156], [-8.847, 4.086, 10.156], [-9.732, 0.511, 10.156], [-8.257, 2.043, 8.607], [-6.488, -4.086, 8.607], [-10.911, 4.597, 8.607], [-2.949, 10.216, 8.607], [-3.834, 6.64, 8.607], [-9.142, -1.532, 8.607], [-1.18, 4.086, 8.607], [-2.064, 0.511, 8.607], [-2.949, -3.065, 8.607], [-7.372, 5.619, 8.607], [-4.718, 3.065, 8.607], [-5.603, -0.511, 8.607], [0.0, 0.0, 7.846], [-1.769, 6.129, 7.846], [-2.654, 2.554, 7.846], [-3.539, -1.022, 7.846], [-4.424, -4.597, 7.846], [-4.424, 8.683, 7.846], [-5.308, 5.108, 7.846], [-6.193, 1.532, 7.846], [-7.078, -2.043, 7.846], [-7.962, -5.619, 7.846], [-8.847, 4.086, 7.846], [-9.732, 0.511, 7.846], [-10.322, 2.554, 7.127], [-8.552, -3.576, 7.127], [-0.59, 2.043, 7.127], [-1.474, -1.532, 7.127], [-5.898, 7.151, 7.127], [-2.359, 8.172, 7.127], [-3.244, 4.597, 7.127], [-4.129, 1.022, 7.127], [-5.013, -2.554, 7.127], [-5.898, -6.129, 7.127], [-6.783, 3.576, 7.127], [-7.667, 0.0, 7.127]]}}, {"contact_thickness": "12 planes", "contact_strains": [-0.031, -0.031], "area_A2": 140.99, "weight": 0.5, "values": {"electron_barrier_eV": 0.591, "hole_barrier_eV": 0.785, "work_function_of_slab_underside_eV": 4.497, "vacuum_level_change_on_adding_sheet_eV": -0.208, "rigid_work_of_separation_J_per_m2": 0.464, "spacing_between_outer_planes_A": 3.034}, "largest_force_eV_per_A": 0.007, "structure_from_learned_potential": {"cell_A": [[-3.539, 12.259, 0.0], [-8.847, -9.194, 0.0], [0.0, 0.0, 31.747]], "symbols": ["Mo", "Te", "Te", "Mo", "Te", "Te", "Mo", "Te", "Te", "Mo", "Te", "Te", "Mo", "Te", "Te", "Mo", "Te", "Te", "Mo", "Te", "Te", "Mo", "Te", "Te", "Mo", "Te", "Te", "Mo", "Te", "Te", "Mo", "Te", "Te", "Mo", "Te", "Te", "Mo", "Te", "Te", "Si", "Si", "Si", "Si", "Si", "Si", "Si", "Si", "Si", "Si", "Si", "Si", "Ni", "Ni", "Ni", "Ni", "Ni", "Ni", "Ni", "Ni", "Ni", "Ni", "Ni", "Ni", "Si", "Si", "Si", "Si", "Si", "Si", "Si", "Si", "Si", "Si", "Si", "Si", "Si", "Si", "Si", "Si", "Si", "Si", "Si", "Si", "Si", "Si", "Si", "Si", "Ni", "Ni", "Ni", "Ni", "Ni", "Ni", "Ni", "Ni", "Ni", "Ni", "Ni", "Ni", "Si", "Si", "Si", "Si", "Si", "Si", "Si", "Si", "Si", "Si", "Si", "Si", "Si", "Si", "Si", "Si", "Si", "Si", "Si", "Si", "Si", "Si", "Si", "Si", "Ni", "Ni", "Ni", "Ni", "Ni", "Ni", "Ni", "Ni", "Ni", "Ni", "Ni", "Ni", "Si", "Si", "Si", "Si", "Si", "Si", "Si", "Si", "Si", "Si", "Si", "Si", "Si", "Si", "Si", "Si", "Si", "Si", "Si", "Si", "Si", "Si", "Si", "Si", "Ni", "Ni", "Ni", "Ni", "Ni", "Ni", "Ni", "Ni", "Ni", "Ni", "Ni", "Ni", "Si", "Si", "Si", "Si", "Si", "Si", "Si", "Si", "Si", "Si", "Si", "Si"], "positions_A": [[-14.93, -0.528, 22.9], [-14.941, 1.499, 24.721], [-14.944, 1.538, 21.133], [-16.71, 2.547, 22.941], [-16.716, 4.578, 24.746], [-16.695, 4.596, 21.154], [-18.476, 5.606, 22.935], [-18.482, 7.656, 24.712], [-18.454, 7.641, 21.124], [-13.17, 2.533, 22.943], [-13.155, 4.571, 24.747], [-13.182, 4.571, 21.155], [-14.934, 5.602, 22.974], [-14.932, 7.657, 24.74], [-14.92, 7.629, 21.146], [-16.696, 8.666, 22.929], [-16.706, 10.713, 24.706], [-16.685, 10.704, 21.102], [-11.401, 5.594, 22.935], [-11.384, 7.644, 24.716], [-11.406, 7.628, 21.127], [-13.161, 8.667, 22.932], [-13.163, 10.713, 24.712], [-13.157, 10.704, 21.106], [-14.931, 11.726, 22.909], [-14.929, 13.763, 24.715], [-14.949, 13.766, 21.11], [-7.863, 5.598, 22.896], [-7.858, 7.641, 24.692], [-7.858, 7.648, 21.116], [-9.63, 8.674, 22.901], [-9.636, 10.702, 24.711], [-9.633, 10.734, 21.113], [-11.399, 11.741, 22.912], [-11.403, 13.774, 24.713], [-11.394, 13.785, 21.109], [-13.174, 14.792, 22.912], [-13.156, 16.834, 24.708], [-13.184, 16.821, 21.107], [0.018, 0.002, 18.121], [-1.776, 6.137, 18.129], [-2.652, 2.554, 18.092], [-3.531, -1.031, 18.086], [-4.418, -4.599, 18.086], [-4.418, 8.687, 18.117], [-5.31, 5.108, 18.096], [-6.193, 1.52, 18.125], [-7.078, -2.049, 18.11], [-7.954, -5.615, 18.092], [-8.834, 4.084, 18.111], [-9.725, 0.51, 18.147], [-4.124, 1.006, 17.255], [-5.902, 7.148, 17.271], [-6.782, 3.562, 17.261], [-7.666, -0.016, 17.263], [-8.559, -3.571, 17.262], [-5.006, -2.569, 17.268], [-5.889, -6.125, 17.271], [-10.304, 2.556, 17.264], [-11.208, -1.016, 17.264], [-3.255, 4.599, 17.255], [-9.426, -7.144, 17.256], [-1.456, -1.534, 17.26], [-2.051, 0.512, 16.504], [-3.831, 6.645, 16.5], [-4.716, 3.05, 16.503], [-5.604, -0.52, 16.5], [-6.496, -4.084, 16.494], [-2.934, -3.062, 16.495], [-7.368, 5.607, 16.494], [-8.251, 2.026, 16.498], [-9.15, -1.53, 16.497], [-1.188, 4.091, 16.502], [-7.365, -7.665, 16.501], [-11.778, 1.026, 16.498], [-10.322, 2.554, 14.969], [-8.552, -3.576, 14.969], [-0.59, 2.043, 14.969], [-1.474, -1.532, 14.969], [-5.898, 7.151, 14.969], [-2.359, 8.172, 14.969], [-3.244, 4.597, 14.969], [-4.129, 1.022, 14.969], [-5.013, -2.554, 14.969], [-5.898, -6.129, 14.969], [-6.783, 3.576, 14.969], [-7.667, 0.0, 14.969], [-2.064, 0.511, 14.117], [-3.834, 6.64, 14.117], [-4.718, 3.065, 14.117], [-5.603, -0.511, 14.117], [-6.488, -4.086, 14.117], [-2.949, -3.065, 14.117], [-7.372, 5.619, 14.117], [-8.257, 2.043, 14.117], [-9.142, -1.532, 14.117], [-1.18, 4.086, 14.117], [-7.372, -7.662, 14.117], [-11.796, 1.022, 14.117], [0.0, 0.0, 13.306], [-1.769, 6.129, 13.306], [-2.654, 2.554, 13.306], [-3.539, -1.022, 13.306], [-4.424, -4.597, 13.306], [-4.424, 8.683, 13.306], [-5.308, 5.108, 13.306], [-6.193, 1.532, 13.306], [-7.078, -2.043, 13.306], [-7.962, -5.619, 13.306], [-8.847, 4.086, 13.306], [-9.732, 0.511, 13.306], [-8.257, 2.043, 11.786], [-6.488, -4.086, 11.786], [-10.911, 4.597, 11.786], [-2.949, 10.216, 11.786], [-3.834, 6.64, 11.786], [-9.142, -1.532, 11.786], [-1.18, 4.086, 11.786], [-2.064, 0.511, 11.786], [-2.949, -3.065, 11.786], [-7.372, 5.619, 11.786], [-4.718, 3.065, 11.786], [-5.603, -0.511, 11.786], [0.0, 0.0, 10.973], [-1.769, 6.129, 10.973], [-2.654, 2.554, 10.973], [-3.539, -1.022, 10.973], [-4.424, -4.597, 10.973], [-4.424, 8.683, 10.973], [-5.308, 5.108, 10.973], [-6.193, 1.532, 10.973], [-7.078, -2.043, 10.973], [-7.962, -5.619, 10.973], [-8.847, 4.086, 10.973], [-9.732, 0.511, 10.973], [-10.322, 2.554, 10.12], [-8.552, -3.576, 10.12], [-0.59, 2.043, 10.12], [-1.474, -1.532, 10.12], [-5.898, 7.151, 10.12], [-2.359, 8.172, 10.12], [-3.244, 4.597, 10.12], [-4.129, 1.022, 10.12], [-5.013, -2.554, 10.12], [-5.898, -6.129, 10.12], [-6.783, 3.576, 10.12], [-7.667, 0.0, 10.12], [-6.193, 1.532, 8.592], [-7.962, 7.662, 8.592], [-8.847, 4.086, 8.592], [-9.732, 0.511, 8.592], [-1.769, 6.129, 8.592], [-7.078, -2.043, 8.592], [-7.962, -5.619, 8.592], [-3.539, 12.259, 8.592], [-4.424, 8.683, 8.592], [-5.308, 5.108, 8.592], [-2.654, 2.554, 8.592], [-3.539, -1.022, 8.592], [-10.322, 2.554, 7.81], [-8.552, -3.576, 7.81], [-0.59, 2.043, 7.81], [-1.474, -1.532, 7.81], [-5.898, 7.151, 7.81], [-2.359, 8.172, 7.81], [-3.244, 4.597, 7.81], [-4.129, 1.022, 7.81], [-5.013, -2.554, 7.81], [-5.898, -6.129, 7.81], [-6.783, 3.576, 7.81], [-7.667, 0.0, 7.81], [-8.257, 2.043, 7.0], [-6.488, -4.086, 7.0], [-10.911, 4.597, 7.0], [-2.949, 10.216, 7.0], [-3.834, 6.64, 7.0], [-9.142, -1.532, 7.0], [-1.18, 4.086, 7.0], [-2.064, 0.511, 7.0], [-2.949, -3.065, 7.0], [-7.372, 5.619, 7.0], [-4.718, 3.065, 7.0], [-5.603, -0.511, 7.0]]}, "structure_after_dft": {"cell_A": [[-3.539, 12.259, 0.0], [-8.847, -9.194, 0.0], [0.0, 0.0, 31.747]], "symbols": ["Mo", "Te", "Te", "Mo", "Te", "Te", "Mo", "Te", "Te", "Mo", "Te", "Te", "Mo", "Te", "Te", "Mo", "Te", "Te", "Mo", "Te", "Te", "Mo", "Te", "Te", "Mo", "Te", "Te", "Mo", "Te", "Te", "Mo", "Te", "Te", "Mo", "Te", "Te", "Mo", "Te", "Te", "Si", "Si", "Si", "Si", "Si", "Si", "Si", "Si", "Si", "Si", "Si", "Si", "Ni", "Ni", "Ni", "Ni", "Ni", "Ni", "Ni", "Ni", "Ni", "Ni", "Ni", "Ni", "Si", "Si", "Si", "Si", "Si", "Si", "Si", "Si", "Si", "Si", "Si", "Si", "Si", "Si", "Si", "Si", "Si", "Si", "Si", "Si", "Si", "Si", "Si", "Si", "Ni", "Ni", "Ni", "Ni", "Ni", "Ni", "Ni", "Ni", "Ni", "Ni", "Ni", "Ni", "Si", "Si", "Si", "Si", "Si", "Si", "Si", "Si", "Si", "Si", "Si", "Si", "Si", "Si", "Si", "Si", "Si", "Si", "Si", "Si", "Si", "Si", "Si", "Si", "Ni", "Ni", "Ni", "Ni", "Ni", "Ni", "Ni", "Ni", "Ni", "Ni", "Ni", "Ni", "Si", "Si", "Si", "Si", "Si", "Si", "Si", "Si", "Si", "Si", "Si", "Si", "Si", "Si", "Si", "Si", "Si", "Si", "Si", "Si", "Si", "Si", "Si", "Si", "Ni", "Ni", "Ni", "Ni", "Ni", "Ni", "Ni", "Ni", "Ni", "Ni", "Ni", "Ni", "Si", "Si", "Si", "Si", "Si", "Si", "Si", "Si", "Si", "Si", "Si", "Si"], "positions_A": [[-14.916, -0.53, 22.855], [-14.934, 1.499, 24.677], [-14.941, 1.54, 21.093], [-16.702, 2.551, 22.9], [-16.718, 4.584, 24.71], [-16.687, 4.603, 21.114], [-18.473, 5.604, 22.89], [-18.481, 7.658, 24.664], [-18.444, 7.641, 21.085], [-13.163, 2.536, 22.898], [-13.151, 4.571, 24.708], [-13.194, 4.576, 21.112], [-14.932, 5.604, 22.94], [-14.92, 7.663, 24.704], [-14.91, 7.619, 21.104], [-16.684, 8.661, 22.886], [-16.694, 10.713, 24.66], [-16.674, 10.695, 21.06], [-11.404, 5.598, 22.887], [-11.376, 7.653, 24.665], [-11.401, 7.635, 21.081], [-13.156, 8.669, 22.884], [-13.153, 10.72, 24.661], [-13.148, 10.706, 21.056], [-14.924, 11.725, 22.858], [-14.927, 13.76, 24.668], [-14.952, 13.766, 21.06], [-7.864, 5.594, 22.847], [-7.854, 7.645, 24.633], [-7.854, 7.652, 21.071], [-9.624, 8.688, 22.852], [-9.634, 10.715, 24.665], [-9.62, 10.751, 21.063], [-11.392, 11.747, 22.859], [-11.408, 13.78, 24.665], [-11.396, 13.792, 21.058], [-13.177, 14.79, 22.86], [-13.16, 16.834, 24.656], [-13.191, 16.82, 21.063], [0.02, 0.007, 18.048], [-1.79, 6.142, 18.046], [-2.657, 2.554, 18.061], [-3.544, -1.035, 18.039], [-4.426, -4.6, 18.043], [-4.431, 8.693, 18.041], [-5.32, 5.117, 18.036], [-6.195, 1.512, 18.046], [-7.084, -2.061, 18.043], [-7.957, -5.618, 18.036], [-8.835, 4.088, 18.04], [-9.729, 0.511, 18.053], [-4.128, 1.001, 17.224], [-5.91, 7.157, 17.248], [-6.786, 3.566, 17.242], [-7.669, -0.02, 17.239], [-8.567, -3.573, 17.24], [-5.015, -2.573, 17.244], [-5.888, -6.124, 17.248], [-10.304, 2.561, 17.238], [-11.218, -1.011, 17.24], [-3.268, 4.605, 17.228], [-9.425, -7.138, 17.225], [-1.464, -1.529, 17.238], [-2.056, 0.519, 16.52], [-3.843, 6.649, 16.505], [-4.717, 3.049, 16.517], [-5.604, -0.526, 16.508], [-6.502, -4.09, 16.503], [-2.946, -3.056, 16.505], [-7.369, 5.612, 16.503], [-8.248, 2.027, 16.505], [-9.157, -1.534, 16.504], [-1.2, 4.088, 16.517], [-7.366, -7.659, 16.506], [-11.788, 1.036, 16.506], [-10.322, 2.554, 14.96], [-8.552, -3.576, 14.96], [-0.59, 2.043, 14.96], [-1.474, -1.532, 14.96], [-5.898, 7.151, 14.96], [-2.359, 8.172, 14.96], [-3.244, 4.597, 14.96], [-4.129, 1.022, 14.96], [-5.013, -2.554, 14.96], [-5.898, -6.129, 14.96], [-6.783, 3.576, 14.96], [-7.667, 0.0, 14.96], [-2.064, 0.511, 14.117], [-3.834, 6.64, 14.117], [-4.718, 3.065, 14.117], [-5.603, -0.511, 14.117], [-6.488, -4.086, 14.117], [-2.949, -3.065, 14.117], [-7.372, 5.619, 14.117], [-8.257, 2.043, 14.117], [-9.142, -1.532, 14.117], [-1.18, 4.086, 14.117], [-7.372, -7.662, 14.117], [-11.796, 1.022, 14.117], [0.0, 0.0, 13.317], [-1.769, 6.129, 13.317], [-2.654, 2.554, 13.317], [-3.539, -1.022, 13.317], [-4.424, -4.597, 13.317], [-4.424, 8.683, 13.317], [-5.308, 5.108, 13.317], [-6.193, 1.532, 13.317], [-7.078, -2.043, 13.317], [-7.962, -5.619, 13.317], [-8.847, 4.086, 13.317], [-9.732, 0.511, 13.317], [-8.257, 2.043, 11.795], [-6.488, -4.086, 11.795], [-10.911, 4.597, 11.795], [-2.949, 10.216, 11.795], [-3.834, 6.64, 11.795], [-9.142, -1.532, 11.795], [-1.18, 4.086, 11.795], [-2.064, 0.511, 11.795], [-2.949, -3.065, 11.795], [-7.372, 5.619, 11.795], [-4.718, 3.065, 11.795], [-5.603, -0.511, 11.795], [0.0, 0.0, 10.976], [-1.769, 6.129, 10.976], [-2.654, 2.554, 10.976], [-3.539, -1.022, 10.976], [-4.424, -4.597, 10.976], [-4.424, 8.683, 10.976], [-5.308, 5.108, 10.976], [-6.193, 1.532, 10.976], [-7.078, -2.043, 10.976], [-7.962, -5.619, 10.976], [-8.847, 4.086, 10.976], [-9.732, 0.511, 10.976], [-10.322, 2.554, 10.154], [-8.552, -3.576, 10.154], [-0.59, 2.043, 10.154], [-1.474, -1.532, 10.154], [-5.898, 7.151, 10.154], [-2.359, 8.172, 10.154], [-3.244, 4.597, 10.154], [-4.129, 1.022, 10.154], [-5.013, -2.554, 10.154], [-5.898, -6.129, 10.154], [-6.783, 3.576, 10.154], [-7.667, 0.0, 10.154], [-6.193, 1.532, 8.61], [-7.962, 7.662, 8.61], [-8.847, 4.086, 8.61], [-9.732, 0.511, 8.61], [-1.769, 6.129, 8.61], [-7.078, -2.043, 8.61], [-7.962, -5.619, 8.61], [-3.539, 12.259, 8.61], [-4.424, 8.683, 8.61], [-5.308, 5.108, 8.61], [-2.654, 2.554, 8.61], [-3.539, -1.022, 8.61], [-10.322, 2.554, 7.858], [-8.552, -3.576, 7.858], [-0.59, 2.043, 7.858], [-1.474, -1.532, 7.858], [-5.898, 7.151, 7.858], [-2.359, 8.172, 7.858], [-3.244, 4.597, 7.858], [-4.129, 1.022, 7.858], [-5.013, -2.554, 7.858], [-5.898, -6.129, 7.858], [-6.783, 3.576, 7.858], [-7.667, 0.0, 7.858], [-8.257, 2.043, 7.11], [-6.488, -4.086, 7.11], [-10.911, 4.597, 7.11], [-2.949, 10.216, 7.11], [-3.834, 6.64, 7.11], [-9.142, -1.532, 7.11], [-1.18, 4.086, 7.11], [-2.064, 0.511, 7.11], [-2.949, -3.065, 7.11], [-7.372, 5.619, 7.11], [-4.718, 3.065, 7.11], [-5.603, -0.511, 7.11]]}}], "run_times": ["starting structure from the learned potential PET-MAD, 2 runs (147 to 183 atoms): 48 to 66 s each on 16 vCPUs (AMD EPYC, Intel Xeon).", "r²SCAN+rVV10 relaxation in our DFT code, 2 runs (147 to 183 atoms): 671 to 992 s each on 60 vCPUs (AMD EPYC).", "r²SCAN+rVV10 single point in our DFT code, 2 runs (147 to 183 atoms): 262 to 351 s each on 60 vCPUs (AMD EPYC).", "r²SCAN+rVV10 single points on the whole and its two parts in our DFT code, 2 runs (147 to 183 atoms): 151 to 291 s each on 60 vCPUs (AMD EPYC)."]}